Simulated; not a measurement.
{"formula": "K3Ag2HP4O14", "space_group": "P-1", "property": "refractive index and optical absorption", "method": {"name": "r²SCAN by independent particles, moved to HSE06's gap, without excitons, local fields, phonons or spin–orbit coupling", "program": "dft", "known_error": "We have no test on magnets, and in our tests on 54 other crystals with direct gaps over 1.2 eV, it missed the refractive index measured below the gap by 3% on average."}, "notes": ["The onsets share the error of HSE06's gap. We have no test on such magnets, and in our tests on 44 magnetic insulators of 3d metals HSE06 missed the measured gap by 0.7 eV on average.", "The remaining notes are on the crystal's structure and ground state.", "r²SCAN can choose the wrong magnetic order, or give one to a crystal that really has none."], "caution": "Some of these results are doubtful; see the notes after them.", "structure": {"cell": {"a": 5.531, "b": 5.638, "c": 13.016, "alpha": 88.28, "beta": 79.4, "gamma": 62.04}, "sites": [["K", "1a", 0, 0, 0], ["K", "2i", 0.2026, 0.1467, 0.4417], ["Ag", "2i", 0.0169, 0.2518, 0.7271], ["H", "1e", 0.5, 0.5, 0], ["P", "2i", 0.4176, 0.5305, 0.6508], ["P", "2i", 0.4343, 0.3121, 0.8549], ["O", "2i", 0.2514, 0.8696, 0.1739], ["O", "2i", 0.2628, 0.6255, 0.3827], ["O", "2i", 0.2735, 0.1626, 0.8411], ["O", "2i", 0.2857, 0.3635, 0.6192], ["O", "2i", 0.293, 0.8115, 0.6154], ["O", "2i", 0.3436, 0.4482, 0.965], ["O", "2i", 0.3514, 0.5577, 0.7783]], "relaxed_in": "r²SCAN", "starting_structure": "a calculated one from the Open Quantum Materials Database"}, "values": {"refractive_index_at_long_wavelengths": 1.79, "electronic_permittivity": 3.22, "refractive_index_at_589_nm": 2.12, "refractive_index_at_589_nm_by_polarisation": {"at 40° from b": 1.59, "at 28° from c": 1.73, "along a": 2.82}, "birefringence_at_long_wavelengths": 0.541, "birefringence_at_589_nm": 1.234, "abbe_number": null, "onset_of_direct_absorption_at_1_per_μm_eV": 2.48, "onset_above_band_gap_eV": 0.01, "onset_of_direct_absorption_at_10_per_μm_eV": 2.48, "direct_absorption_at_589_nm_per_μm": 0, "efficiency_of_an_ideal_solar_cell_0.5_μm_thick_by_direct_absorption_percent": 9.7}, "ground_state": {"method": "r²SCAN", "program": "dft", "energy_above_hull_meV_per_atom": 2, "magnetic_order": "antiferromagnetic"}, "notes_on_the_results": {"notes": ["Every transition is moved up by 1.50 eV, which makes the least direct gap 2.48 eV, as in HSE06. That is also its band gap, to within 0.02 eV.", "The transition across r²SCAN's least direct gap is weak: its Kane energy 2|p|²/m is 0.40 eV, as a mean over polarisations. Several states lie at each end, and the Kane energy is summed over those at one end. No transition at that point up to 3.0 eV higher has a mean Kane energy of 1 eV. But absorption is strong just above that gap, so the transition across the least direct gap doesn't describe the edge.", "Some polarisation reaches 1 per μm at 2.48 eV, and at 3.18 eV all of them do, a spread of 0.70 eV. The first polarisation lies along a and the last at 37° from c, 82° apart. In between, the strongest absorption falls back to 0.00 per μm, at 2.94 eV.", "Up to 9 eV, the mean ε₂, smoothed by 0.1 eV, has peaks of 1.2 at 3.3 eV, 1.7 at 4.2 eV, 0.28 at 5.7 eV and 0.97 at 6.7 eV.", "The mean index doesn't rise from 656 nm to 486, where it is 1.99 and 1.96, so it has no Abbe number.", "Sunlight (AM1.5G) offers 6.6 mA/cm² above the band gap of 2.47 eV, of which a film 500 nm thick on a mirror, with no reflection at its front, absorbs 4.9. With only the radiative loss of a perfect absorber with that gap, a film's efficiency would be 9.7%. That is as uncertain as the absorption near the edge.", "The shift exceeds the gap that it corrects, so the strength of the absorption near the edge is uncertain. Where that absorption is strong, the index is uncertain too, even at long wavelengths. In a magnet one shift for all transitions is crude, and those within an ion's own shell, which colour many such crystals, are missing. Local fields, which are strong in a molecule or a molecular ion, would lower the index most along its bonds, and can halve the birefringence.", "The remaining notes are on the crystal's structure and ground state.", "Without a U, the gap in r²SCAN of a compound with moments on an open d shell can be several times too narrow."]}, "run_times": {"this_property": ["HSE06 single point with band energies (48 atoms, 12 k-points, bands at 9 k-points, spin-polarised): 2.8 min on 32 vCPUs (Intel Xeon).", "r²SCAN single point with independent-particle optics (48 atoms, 72 k-points, 36-point k-mesh for the optics, 318 bands, k·p interpolation between the k-points, spin-polarised): 4.8 min on 16 vCPUs (Intel Xeon).", "r²SCAN single point with independent-particle optics (48 atoms, 72 k-points, 1 k-point for the optics, 62 empty bands, spin-polarised): 5.0 min on 16 vCPUs (Intel Xeon).", "Together these used 4.1 vCPU-hours."]}}